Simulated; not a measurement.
{"material": "amorphous SiO₂/largely crystalline HfO₂ with an oxide layer of 50% Li and 50% Ta", "family": "dipole layers between amorphous silica and largely crystalline hafnia", "design": {"dopant": "Li", "codopant": "Ta", "share": 50}, "added_cations_1e14_per_cm2": {"Li": 3.63, "Ta": 3.63}, "method": "Learned potentials made this structure. NEP89 quenched the two films, and PET-MAD relaxed them, and then, with every mass set to 25 u, melted the middle of the stack at 5000 K, held it at 3200 K for 4.5 ps, cooled it to 1400 K in 9 ps and then to 100 K, and relaxed it. r²SCAN at 500 eV (PAW, Γ point, dipole correction) then relaxed it for up to 12 steps, towards 0.12 eV/Å. Atoms tagged 0 stayed where the potentials put them, and those tagged 2 moved as one body. The undoped stacks' and crystalline oxides' values were calculated beforehand in the DFT code, with the same PAW files. A threshold shift is the vacuum step of a blank, which is the same stack with a layer of HfO₂, less this stack's.", "check_against_measurements": "This method missed its check: for six elements, differences between mean shifts were 0.32 V off, where 0.25 was allowed and predicting no change gives 0.44. That supports a large change's direction, and not its size. The other quantities are unchecked. No measured shift was compared for Li.", "limits": "There is no silicon channel, gate metal or fixed charge, and the layer was put at the interface by hand. The potentials have no explicit long-range electrostatics. PET-MAD's energies favour large dipoles more than r²SCAN's do, so it probably exaggerates differences between layers. The slab's free faces can set its gap. The melt's height is fixed by an assumed volume for each oxide, which the added thickness mostly repeats.", "note": "This is one small glass. Its step scatters from glass to glass by 0.6 to 1.2 V, depending on the layer, so only the mean of many is a prediction. A state's shares are as the DFT code divides it among the atoms, and another division would give other shares.", "zero_of_the_shifts": "The blank only adds HfO₂ to HfO₂, which should shift nothing, yet its vacuum step lies 0.26 ± 0.05 V from that of the stack with no layer, for an unknown cause. So the zero of these shifts is unsure by about that much, and those from the blank were mostly more negative than the measured ones.", "threshold_shift_of_all_cells_V": {"mean": -0.584, "standard_error": 0.069, "cells": 128, "mean_from_the_stack_with_no_layer": -0.319}, "r2SCAN": {"vacuum_step_hafnia_less_silica_eV": -1.968, "slab_gap_eV": 3.328, "highest_filled_state_shares": {"O": 0.93, "Si": 0.05, "Hf": 0.0, "Li": 0.02, "Ta": 0.0}, "lowest_empty_state_shares": {"O": 0.39, "Si": 0.0, "Hf": 0.6, "Li": 0.0, "Ta": 0.01}, "threshold_shift_V": 1.194, "largest_force_left_eV_per_angstrom": 0.109, "dopants": {"Li": {"effective_coordination_number": 2.37, "oxygen_bond_angstrom": 1.85, "share_of_its_oxygens_on_Si": 0.5, "share_of_its_oxygens_on_Hf": 0.5}, "Ta": {"effective_coordination_number": 4.64, "oxygen_bond_angstrom": 1.905, "share_of_its_oxygens_on_Si": 0.29, "share_of_its_oxygens_on_Hf": 0.59}}, "Si_O_Si_bridges": 42, "oxygens_on_one_Si": 13, "O_O_bonds": 0}, "structure_from_the_learned_potentials": {"cell_angstrom": [10.5, 10.5, 29.0], "elements": "O O O O O O Si O O O O Si O Si O O O O O O Si Si O O O Si O O Si Si O O Si O O O Si Si O O O Si O Si O Si O O O O O Si Si Si O O Si Si O Si O Si O Si O O O Si O O O Si O O O Hf O O O Hf Hf Hf O O O Hf Hf O O O O O O O O O O O Hf O O Hf O Hf O Hf O O Hf Hf O O Hf O O Hf Hf Hf O O O O O Hf Hf Hf O O O O O O Hf O O O Hf Hf O O Hf Hf O O Li O Ta O O Li O Li Ta O O O O Ta O Li Ta O O O", "tags": "10001101011011010100010001101011110100110100101110011000110110110010001012112222121121221212222111111221211221212112211222212111121221121112221211111111111111111111", "positions_angstrom": [[0.903, 6.065, 13.182], [0.661, 9.747, 8.407], [6.392, 0.08, 6.143], [7.056, 6.276, 8.032], [9.592, 1.476, 12.208], [6.714, 4.524, 10.139], [3.548, 4.322, 8.654], [4.434, 1.582, 15.682], [1.014, 5.761, 5.784], [3.334, 9.754, 15.744], [4.466, 8.695, 13.216], [2.032, 4.522, 6.083], [3.85, 6.304, 12.475], [9.711, 1.138, 10.639], [0.21, 8.219, 6.289], [8.712, 1.981, 9.684], [8.786, 9.761, 7.132], [3.736, 5.256, 9.98], [6.623, 9.384, 8.557], [3.448, 2.837, 9.302], [7.683, 5.137, 8.963], [4.19, 7.219, 13.769], [4.848, 4.446, 7.685], [6.923, 8.059, 6.207], [3.56, 4.6, 5.432], [10.27, 6.293, 9.77], [5.092, 4.054, 11.995], [0.083, 6.417, 8.196], [1.498, 10.39, 9.642], [8.781, 2.547, 8.157], [9.303, 10.055, 10.653], [1.379, 9.444, 10.95], [2.502, 8.328, 16.201], [3.058, 7.3, 14.962], [0.452, 0.403, 6.029], [2.427, 4.148, 12.058], [10.4, 6.648, 6.586], [6.131, 1.59, 6.71], [0.904, 5.448, 10.504], [6.282, 10.418, 13.782], [1.228, 3.154, 5.634], [0.985, 4.97, 12.082], [7.602, 1.926, 7.269], [0.953, 1.858, 6.596], [10.086, 7.686, 10.511], [5.069, 4.354, 6.078], [8.802, 5.702, 9.969], [5.768, 9.911, 11.188], [7.119, 5.522, 12.866], [2.431, 1.623, 7.205], [10.278, 2.245, 7.65], [9.172, 2.924, 12.799], [6.679, 4.342, 11.783], [3.51, 1.493, 8.397], [5.62, 2.829, 5.758], [5.017, 1.381, 7.863], [5.144, 10.055, 12.614], [6.675, 5.519, 14.46], [8.871, 6.285, 6.099], [3.77, 4.926, 11.602], [0.736, 1.267, 10.074], [7.275, 6.494, 6.441], [7.649, 5.83, 15.729], [10.353, 8.972, 11.365], [2.263, 4.556, 7.695], [8.531, 4.134, 8.025], [7.656, 3.134, 12.265], [10.399, 9.663, 6.962], [6.222, 5.468, 5.686], [3.064, 0.186, 9.206], [1.388, 10.394, 13.718], [7.186, 9.444, 7.022], [5.736, 6.757, 17.855], [4.058, 10.339, 23.556], [3.966, 6.826, 19.868], [9.186, 8.408, 19.383], [9.294, 2.693, 21.555], [7.554, 7.899, 23.511], [7.56, 10.342, 23.559], [5.806, 3.94, 23.139], [2.371, 2.954, 19.426], [7.557, 1.282, 22.034], [0.544, 1.46, 19.872], [4.176, 4.116, 19.504], [4.056, 2.646, 23.506], [0.54, 0.282, 18.113], [4.06, 6.527, 22.033], [9.307, 0.163, 21.745], [1.781, 2.536, 14.881], [4.055, 5.09, 23.564], [7.585, 1.848, 19.809], [2.3, 2.686, 21.553], [0.561, 5.086, 23.568], [9.302, 7.94, 21.553], [5.809, 0.164, 21.741], [7.494, 6.704, 19.817], [0.275, 4.539, 16.33], [7.244, 1.731, 15.979], [4.003, 0.224, 17.562], [9.337, 6.978, 17.912], [2.063, 9.424, 17.655], [5.81, 9.192, 23.131], [5.803, 2.69, 21.55], [0.282, 5.377, 18.332], [7.556, 5.091, 23.568], [9.422, 2.763, 19.456], [8.921, 4.488, 18.549], [0.551, 2.644, 23.509], [9.304, 3.941, 23.143], [3.993, 5.542, 18.039], [5.809, 5.411, 21.749], [6.426, 4.006, 17.89], [7.557, 6.53, 22.038], [2.176, 4.635, 18.165], [4.201, 9.331, 19.061], [2.311, 9.189, 23.131], [0.561, 6.524, 22.036], [5.696, 2.771, 19.493], [8.64, 9.628, 15.218], [2.316, 7.936, 21.546], [7.55, 2.648, 23.511], [4.064, 7.897, 23.504], [9.309, 5.414, 21.756], [2.305, 8.19, 19.389], [4.057, 1.278, 22.031], [7.585, 5.825, 17.746], [0.793, 6.747, 19.762], [9.224, 10.007, 18.109], [0.586, 9.288, 19.659], [0.566, 7.895, 23.503], [6.229, 3.958, 14.755], [2.309, 5.408, 21.746], [9.308, 9.193, 23.136], [10.104, 2.215, 17.604], [4.248, 4.288, 16.505], [0.559, 10.336, 23.562], [2.932, 0.905, 14.41], [5.802, 8.05, 19.46], [4.032, 1.608, 19.976], [2.305, 0.16, 21.742], [0.556, 1.276, 22.036], [2.307, 3.94, 23.139], [0.309, 0.555, 15.949], [5.81, 7.939, 21.546], [7.357, 9.637, 10.212], [5.441, 1.655, 17.894], [5.592, 3.009, 16.255], [10.221, 3.941, 12.19], [0.9, 8.25, 15.674], [5.094, 9.642, 9.504], [0.53, 3.979, 19.81], [1.267, 6.155, 14.866], [0.015, 9.574, 14.666], [5.946, 9.799, 16.85], [9.361, 2.819, 14.424], [5.475, 6.599, 14.552], [4.028, 0.736, 12.834], [0.174, 2.755, 15.777], [10.006, 8.874, 12.929], [7.495, 0.266, 18.535], [6.997, 10.482, 15.48], [2.73, 7.183, 17.466], [2.41, 1.541, 17.916], [7.336, 9.267, 19.587]]}, "structure_after_r2SCAN": {"cell_angstrom": [10.5, 10.5, 29.0], "elements": "O O O O O O Si O O O O Si O Si O O O O O O Si Si O O O Si O O Si Si O O Si O O O Si Si O O O Si O Si O Si O O O O O Si Si Si O O Si Si O Si O Si O Si O O O Si O O O Si O O O Hf O O O Hf Hf Hf O O O Hf Hf O O O O O O O O O O O Hf O O Hf O Hf O Hf O O Hf Hf O O Hf O O Hf Hf Hf O O O O O Hf Hf Hf O O O O O O Hf O O O Hf Hf O O Hf Hf O O Li O Ta O O Li O Li Ta O O O O Ta O Li Ta O O O", "tags": "10001101011011010100010001101011110100110100101110011000110110110010001012112222121121221212222111111221211221212112211222212111121221121112221211111111111111111111", "positions_angstrom": [[0.709, 6.013, 13.146], [0.661, 9.747, 8.407], [6.392, 0.08, 6.143], [7.056, 6.276, 8.032], [9.418, 1.542, 12.233], [6.625, 4.598, 10.067], [3.548, 4.322, 8.654], [4.336, 2.044, 15.348], [1.014, 5.761, 5.784], [3.311, 10.199, 15.393], [4.27, 9.024, 12.791], [2.032, 4.522, 6.083], [3.704, 6.541, 12.3], [9.696, 1.178, 10.673], [0.21, 8.219, 6.289], [8.721, 2.01, 9.692], [8.786, 9.761, 7.132], [3.72, 5.32, 9.92], [6.623, 9.384, 8.557], [3.448, 2.837, 9.302], [7.683, 5.137, 8.963], [4.089, 7.587, 13.471], [4.848, 4.446, 7.685], [6.923, 8.059, 6.207], [3.56, 4.6, 5.432], [10.237, 6.327, 9.753], [5.068, 4.304, 12.012], [0.083, 6.417, 8.196], [1.494, 10.383, 9.643], [8.781, 2.547, 8.157], [9.286, 10.104, 10.658], [1.361, 9.361, 10.889], [2.482, 8.797, 15.887], [2.984, 7.723, 14.677], [0.452, 0.403, 6.029], [2.438, 4.254, 12.015], [10.4, 6.648, 6.586], [6.131, 1.59, 6.71], [0.96, 5.619, 10.477], [6.091, 10.685, 13.587], [1.228, 3.154, 5.634], [0.965, 5.002, 11.999], [7.602, 1.926, 7.269], [0.953, 1.858, 6.596], [9.91, 7.725, 10.445], [5.069, 4.354, 6.078], [8.824, 5.62, 9.989], [5.766, 10.286, 10.979], [7.114, 5.88, 12.592], [2.431, 1.623, 7.205], [10.278, 2.245, 7.65], [9.131, 3.092, 12.654], [6.637, 4.569, 11.7], [3.51, 1.493, 8.397], [5.62, 2.829, 5.758], [5.017, 1.381, 7.863], [5.022, 10.4, 12.344], [6.674, 6.025, 14.175], [8.871, 6.285, 6.099], [3.731, 5.099, 11.543], [0.744, 1.25, 10.152], [7.275, 6.494, 6.441], [7.659, 6.425, 15.402], [10.317, 8.97, 11.3], [2.263, 4.556, 7.695], [8.531, 4.134, 8.025], [7.616, 3.385, 12.213], [10.399, 9.663, 6.962], [6.222, 5.468, 5.686], [3.064, 0.186, 9.206], [1.276, 10.822, 13.358], [7.186, 9.444, 7.022], [5.724, 7.293, 17.515], [4.046, 10.903, 23.212], [3.969, 7.365, 19.536], [9.18, 8.932, 19.048], [9.282, 3.256, 21.21], [7.542, 8.463, 23.166], [7.548, 10.905, 23.214], [5.793, 4.504, 22.794], [2.353, 3.501, 19.098], [7.544, 1.845, 21.689], [0.532, 2.006, 19.547], [4.168, 4.654, 19.187], [4.043, 3.21, 23.161], [0.535, 0.796, 17.801], [4.048, 7.09, 21.688], [9.295, 0.726, 21.4], [1.775, 3.021, 14.548], [4.042, 5.653, 23.22], [7.562, 2.379, 19.463], [2.288, 3.25, 21.209], [0.548, 5.65, 23.224], [9.29, 8.504, 21.208], [5.797, 0.727, 21.397], [7.48, 7.247, 19.468], [0.297, 5.056, 16.065], [7.121, 2.18, 15.619], [3.948, 0.727, 17.218], [9.32, 7.502, 17.58], [2.086, 9.96, 17.346], [5.797, 9.755, 22.786], [5.791, 3.253, 21.206], [0.26, 5.909, 18.03], [7.543, 5.654, 23.224], [9.397, 3.29, 19.119], [8.882, 5.001, 18.207], [0.538, 3.208, 23.164], [9.292, 4.504, 22.798], [4.008, 6.047, 17.708], [5.796, 5.974, 21.404], [6.354, 4.555, 17.548], [7.545, 7.093, 21.694], [2.17, 5.2, 17.892], [4.166, 9.885, 18.786], [2.299, 9.752, 22.787], [0.549, 7.087, 21.692], [5.675, 3.303, 19.151], [8.609, 10.18, 14.922], [2.304, 8.499, 21.202], [7.537, 3.211, 23.167], [4.052, 8.46, 23.16], [9.296, 5.978, 21.412], [2.312, 8.723, 19.066], [4.045, 1.841, 21.686], [7.569, 6.36, 17.412], [0.758, 7.297, 19.446], [9.21, 10.525, 17.768], [0.581, 9.822, 19.325], [0.553, 8.458, 23.158], [6.242, 4.486, 14.551], [2.296, 5.972, 21.402], [9.296, 9.756, 22.792], [10.075, 2.701, 17.29], [4.144, 4.766, 16.17], [0.546, 10.899, 23.217], [2.827, 1.342, 14.073], [5.783, 8.618, 19.098], [4.013, 2.162, 19.643], [2.293, 0.724, 21.398], [0.544, 1.84, 21.691], [2.294, 4.503, 22.794], [0.412, 1.038, 15.661], [5.798, 8.502, 21.202], [7.344, 9.765, 10.168], [5.368, 2.191, 17.559], [5.489, 3.488, 15.945], [10.281, 3.875, 11.892], [0.861, 8.738, 15.461], [5.09, 9.82, 9.356], [0.496, 4.51, 19.478], [1.074, 6.507, 14.751], [-0.03, 10.022, 14.409], [5.919, 10.276, 16.658], [9.334, 3.224, 14.268], [5.448, 7.083, 14.212], [3.932, 1.109, 12.517], [0.222, 3.261, 15.514], [10.044, 8.931, 12.881], [7.489, 0.786, 18.211], [6.913, 10.915, 15.212], [2.74, 7.706, 17.17], [2.383, 2.092, 17.584], [7.337, 9.799, 19.277]]}, "run_times": ["melt and quench of 2 cells with the learned potential PET-MAD, 64 runs (164 atoms): 1,994 to 6,087 s each on 4 vCPUs (AMD EPYC, Intel Xeon).", "r²SCAN relaxation, 128 runs (164 atoms): 133 to 857 s each on 16 vCPUs (AMD EPYC, Intel Xeon).", "HSE06 single point, 4 runs (164 atoms): 592 to 781 s each on 16 vCPUs (AMD EPYC, Intel Xeon)."]}